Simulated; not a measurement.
{"formula": "CaGa2O4", "space_group": "Pna2_1", "property": "relaxed structure and ground state", "method": {"name": "revPBE+D3", "program": "dft", "in_general": "The crystal is relaxed with density functional theory in a plane-wave PAW code, using revPBE+D3, with spin. That is revPBE, a GGA functional, with the D3(BJ) correction for dispersion forces. DFT starts from a learned potential's guess (PET-MAD or PET-OMat) where that lies near the starting structure, and from the starting structure too where the guess goes far. A few collinear magnetic orders are tried wherever a moment survives, and the relaxation keeps the starting symmetry unless such an order lowers it. All this is at 0 K, for perfectly ordered crystals, without zero-point energy, spin–orbit coupling or a Hubbard U."}, "values": {"volume_Å3_per_atom": 13.19, "density_g_per_cm3": 4.38, "formation_energy_eV_per_atom": -2.216, "band_gap_eV": 3.15, "least_direct_gap_eV": 3.15, "magnetic_order": "none"}, "structure": {"cell": {"a": 10.399, "b": 7.739, "c": 9.179}, "sites": [["Ca", "4a", 0.1145, 0.0004, 0], ["Ca", "4a", 0.1796, 0.4929, 0.0492], ["Ga", "4a", 0.094, 0.6867, 0.6733], ["Ga", "4a", 0.1169, 0.2841, 0.6746], ["Ga", "4a", 0.1285, 0.692, 0.3461], ["Ga", "4a", 0.1511, 0.238, 0.3469], ["O", "4a", 0.0303, 0.4769, 0.607], ["O", "4a", 0.0435, 0.2408, 0.8564], ["O", "4a", 0.0449, 0.1658, 0.1969], ["O", "4a", 0.092, 0.1302, 0.518], ["O", "4a", 0.1788, 0.6571, 0.8474], ["O", "4a", 0.199, 0.47, 0.3182], ["O", "4a", 0.2081, 0.7447, 0.5239], ["O", "4a", 0.2027, 0.7979, 0.1794]], "relaxed_in": "revPBE+D3", "starting_structure": "a measured one from the Crystallography Open Database", "before_relaxation": {"space_group": "Pna2_1", "cell": {"a": 10.189, "b": 7.725, "c": 9.032}, "sites": [["Ca", "4a", 0.114, 0.0009, 0], ["Ca", "4a", 0.1777, 0.4919, 0.0477], ["Ga", "4a", 0.094, 0.6867, 0.671], ["Ga", "4a", 0.1174, 0.2848, 0.6718], ["Ga", "4a", 0.1286, 0.6914, 0.3439], ["Ga", "4a", 0.1521, 0.2415, 0.3446], ["O", "4a", 0.031, 0.482, 0.6108], ["O", "4a", 0.045, 0.238, 0.8538], ["O", "4a", 0.048, 0.169, 0.1938], ["O", "4a", 0.094, 0.131, 0.5188], ["O", "4a", 0.179, 0.668, 0.8458], ["O", "4a", 0.196, 0.473, 0.3218], ["O", "4a", 0.202, 0.76, 0.5228], ["O", "4a", 0.203, 0.791, 0.1788]]}}, "measured": ["Measured at an unlisted temperature: a = 10.189 Å, b = 7.725 Å and c = 9.032 Å (Zeitschrift für anorganische und allgemeine Chemie, 1973; COD 2002270). The relaxed volume is 3.9% larger. In the measured cell, the relaxed fractional coordinates put every atom within 0.14 Å of its measured place."], "notes_on_the_results": {"notes": ["Relaxed CaGa₂O₄: space group Pna2_1, 56 atoms in the primitive cell, 13.19 Å³ per atom, 4.38 g/cm³", "Neighbours: Ca1 has 7 O (6 at 2.33 to 2.65 and 1 at 3.08 Å) [1 more O at 3.48 Å]. Ca2 has 7 O (6 at 2.25 to 2.66 and 1 at 2.99 Å) [1 more O at 3.20 Å]. Ga1, Ga2 and Ga4 have 4 O at 1.84 to 1.88 Å [GaO₄, with angles of 94 to 129°]. Ga3 has 4 O (2 at 1.87, 1 at 1.89 and 1 at 1.90 Å) [GaO₄ tetrahedron, angles 97 to 129°]. O1 and O3 have 2 Ga at 1.85 to 1.86 Å (111 to 115° apart) and 1 Ca at 2.26 to 2.33 Å. O2 and O5 have 2 Ga at 1.84 to 1.88 Å (107 to 114° apart) and 2 Ca (1 at 2.25 to 2.40 and 1 at 2.99 to 3.08 Å). O4 and O8 have 2 Ga at 1.88 to 1.90 Å (108 to 114° apart) and 2 Ca at 2.38 to 2.66 Å. O6 has 2 Ga at 1.88 and 1.89 Å (138° apart) and 2 Ca at 2.48 and 2.57 Å. O7 has 2 Ga at 1.87 Å (108° apart) and 2 Ca at 2.26 and 2.65 Å. The shortest Ga–Ga distance is 3.00 Å, Ca–Ga 3.18 Å and Ca–Ca 3.90 Å.", "Formation energy: −2.216 eV per atom, from fcc Ca (space group Fm-3m), α-Ga (space group Cmce) and O₂ molecules.", "Magnetism: no moments survive from a start with parallel spins.", "Band gap (revPBE+D3): 3.15 eV, direct, at Γ. The valence bands are as high at the zone-boundary point k = (0, 0, 0.5), to within 0.01 eV. Here k is in the reciprocal axes of the conventional cell."]}, "run_times": {"this_calculation": ["The learned potential PET-MAD, first guess at the structure, which DFT may not use (56 atoms): 25 s on 4 vCPUs (AMD EPYC).", "revPBE+D3 single point, 2 runs (56 atoms): 33 s (3×3×3 k-mesh, spin-polarised) and 48 s (54 k-points) on 16 vCPUs (Intel Xeon).", "revPBE+D3 relaxation (56 atoms, 3×3×3 k-mesh, 5 steps): 63 s on 16 vCPUs (AMD EPYC).", "revPBE+D3 single point with band energies, 2 runs (56 atoms, 3×3×3 k-mesh): 38 s (bands at 15 k-points) and 58 s (bands at 48 k-points) on 16 vCPUs.", "s-dftd3, D3 dispersion energies at several volumes (56 atoms): 1 s on 4 vCPUs (Intel Xeon).", "Together these used 66 vCPU-minutes."]}}